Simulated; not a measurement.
{"formula": "CdZnSe2", "space_group": "I-42d", "property": "self-trapping of a carrier as a small polaron", "of": {"carrier": "electron"}, "method": {"name": "r²SCAN+rVV10 supercell at one k-point, searched from several distortions in PBEsol, with the carrier's self-interaction avoided by taking its energy from an orbital of the distorted, neutral cell and its forces from a run with a twentieth of it", "program": "VASP 6.6.1, with our DFT code for the permittivities", "known_error": "In 34 cases in oxides and halides, of which only three were free holes, it agreed with measurement on whether a carrier traps itself."}, "notes": ["A starting distortion around a single atom was calculated for Cd and Zn, and for no other element.", "The remaining notes are on the crystal's structure and ground state.", "The gap in r²SCAN+rVV10 is typically 20 to 30% too narrow, by our tests."], "values": {"trapping_energy_eV": 0.0}, "structure": {"cell": {"a": 5.895, "c": 11.604}, "sites": [["Cd", "4a", 0, 0, 0], ["Zn", "4b", 0, 0, 0.5], ["Se", "8d", 0.278, 0.25, 0.125]], "relaxed_in": "r²SCAN+rVV10", "starting_structure": "a calculated one from the Alexandria database"}, "ground_state": {"method": "r²SCAN+rVV10", "program": "our DFT code", "energy_above_hull_meV_per_atom": 4, "magnetic_order": "none"}, "notes_on_the_results": {"notes": ["The supercell has 48 atoms, and its images lie 11.0 Å apart. In that cell, at one mean-value k-point, away from Γ, VASP relaxed three starting distortions with PBEsol, in which none bound the electron, and then the likeliest of them with r²SCAN+rVV10. In r²SCAN+rVV10, at that k-point, the undistorted cell's lowest empty orbital is 57% on Se, 24% on Cd and 19% on Zn, counting only what lies within spheres about the atoms, which would miss much of it if it is s-like.", "No self-trapped electron was found. From the likeliest starting structure it spread too far to count as localised in both functionals, even when the forces that it exerts on the atoms were artificially increased. So the trapping energy is given as 0. A large polaron, wider than the cell, isn't ruled out."]}, "run_times": {"this_property": ["Our DFT code, r²SCAN single point, 2 runs (8 atoms): 6 s (75 k-points) and 8 s (200 k-points) on 4 vCPUs (AMD EPYC).", "Our DFT code, r²SCAN single point with band energies, 2 runs (8 atoms, 75 k-points): 6 s (bands at 3 k-points) and 10 s (bands at 49 k-points) on 4 vCPUs (AMD EPYC).", "Our DFT code, r²SCAN DFPT Γ-point phonons, permittivity and Born charges with their ground state (8 atoms, 147 k-points, further k-points of its own for the field's response): 54 s on 16 vCPUs (AMD EPYC)."]}}